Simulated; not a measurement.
{"formula": "KH4C2PO6", "space_group": "P2_1", "property": "elastic stiffness", "method": {"name": "r²SCAN, from the stresses under strains of about 1% with the atoms relaxed, at 0 K", "program": "dft", "known_error": "In our tests of r²SCAN on semiconductors and insulators without moments, the bulk modulus was typically 6% from the measured one (167 crystals), and the shear modulus 4%, mostly too high (57)."}, "notes": ["The constants are the independent ones, in Voigt's notation, with x along a and y in the plane of a and b.", "The first three moduli are a polycrystal's, as Hill's means of Reuss's and Voigt's bounds, and they give the sound speeds and the Debye temperature. The hydrostatic bulk modulus is a single crystal's, in the limit of zero pressure. The minimum conductivity is Cahill's estimate of what vibrations alone would carry in the same solid fully disordered, at high temperature, and isn't the crystal's.", "Cahill's estimate counts every atom, as if the stiff vibrations within a molecule carried heat like the rest, so it may be far too high.", "An elastically stable crystal can still have unstable vibrations.", "The remaining notes are on the crystal's structure and ground state.", "The gap in r²SCAN is typically 20 to 30% too narrow, by our tests."], "structure": {"cell": {"a": 7.89, "b": 4.591, "c": 8.589, "beta": 100.09}, "sites": [["K", "2a", 0.2136, 0, 0.0305], ["H", "2a", 0.0492, 0.3714, 0.7137], ["H", "2a", 0.2142, 0.2611, 0.4991], ["H", "2a", 0.3813, 0.3989, 0.4077], ["H", "2a", 0.4781, 0.1029, 0.792], ["C", "2a", 0.1343, 0.5863, 0.33], ["C", "2a", 0.2691, 0.4602, 0.4583], ["P", "2a", 0.3692, 0.5536, 0.7617], ["O", "2a", 0.0579, 0.8196, 0.3699], ["O", "2a", 0.1012, 0.4705, 0.199], ["O", "2a", 0.2129, 0.4367, 0.8205], ["O", "2a", 0.318, 0.6643, 0.583], ["O", "2a", 0.4549, 0.8095, 0.8524], ["O", "2a", 0.4941, 0.8078, 0.2454]], "relaxed_in": "r²SCAN", "starting_structure": "a measured one from the Crystallography Open Database"}, "values": {"bulk_modulus_GPa": 19.5, "shear_modulus_GPa": 12.4, "young_modulus_GPa": 30.6, "poisson_ratio": 0.24, "elastically_stable": true, "elastic_constants_GPa": {"C11": 24.2, "C12": 11.1, "C13": 17.4, "C22": 49.3, "C23": 10.7, "C33": 46.5, "C44": 14.0, "C55": 17.8, "C66": 11.9, "C15": 10.2, "C25": -3.1, "C35": 7.7, "C46": -2.0}, "density_g_per_cm3": 2.11, "hydrostatic_bulk_modulus_GPa": 17.0, "bulk_modulus_bounds_GPa": [17.0, 22.0], "shear_modulus_bounds_GPa": [10.6, 14.1], "universal_anisotropy_index": 2.0, "bulk_over_shear_modulus": 1.58, "young_moduli_along_x_y_z_GPa": [12.6, 39.5, 33.8], "linear_compressibilities_along_x_y_z_per_TPa": [44.0, 6.92, 8.01], "longitudinal_sound_speed_km_per_s": 4.14, "transverse_sound_speed_km_per_s": 2.42, "mean_sound_speed_km_per_s": 2.69, "debye_temperature_K": 360, "minimum_lattice_thermal_conductivity_W_per_m_K": 1.0}, "ground_state": {"method": "r²SCAN", "program": "dft", "energy_above_hull_meV_per_atom": 101, "magnetic_order": "none"}, "run_times": {"this_property": ["r²SCAN relaxation in a fixed cell for the elastic constants, 9 runs (28 atoms, 72 k-points): from 29 s (7 steps) to 59 s (10 steps) on 16 vCPUs (AMD EPYC), summing to 6.7 min."]}}